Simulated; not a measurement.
{"material": "amorphous Sc₂O₃", "defect": "Al in place of Sc", "method": "These results are calculated by density functional theory, in the hybrid HSE06 unless a key names another functional. The film is modelled by 6 periodic cells, with no surface, which were chosen from 11 for a low energy and a wide gap. First the learned potential PET-MAD-S 1.6 quenched them from the melt at about 300 K/ps, with springs to keep hot anions from pairing. r²SCAN then aged each by keeping whichever of over 100 local disturbances lowered it, and r²SCAN+rVV10 relaxed it to zero stress. Plain r²SCAN then relaxed its atoms once more. Each site is a random Sc atom of a cell. The film only relaxes about the defect, and isn't melted or annealed with it, so an impurity that was there during growth may be bonded otherwise. Our plane-wave PAW DFT code relaxed each charge at fixed volume and spin, first in r²SCAN (500 eV) from distorted starts and from the neighbouring charges' structures, and then in HSE06 (450 eV) from the best of those, at Γ. Spin–orbit coupling and zero-point motion are left out. Charged cells have Kumagai and Oba's correction, and vertical levels that of Gake et al., both in our own code, with the film's dielectric constants from perturbation theory in r²SCAN, at Γ in one to three of its cells.", "known_error": "In our tests, mostly on vacancies, H and main-group guests in oxides and nitrides, a site's thermodynamic level in HSE06 moved by 0.05 eV in VASP at the same structures (root mean square), by 0.2 in a cell four times as large, and by 0.2 with 60% more starts, which moved a mean of six sites by 0.1. Most hardly moved, and a few by 1 eV or more. Those starts moved HSE06's vertical levels by 0.4 eV, and formation energies in both HSE06 and r²SCAN by 0.2, apart from two sites in Si₃N₄. Where we compared them, HSE06's gaps of such cells lay from about 1.5 eV under measured ones (SiO₂ and AlN) to about 1 over (Nb₂O₅), so whether a level near an edge is in a real film's gap isn't settled.", "check_against_measurements": "In HSE06, eleven vertical levels in amorphous oxides were 0.9 eV from measured absorption, photoemission and detrapping energies (root mean square), which misses our bar of 0.6, though an absorption also has the attraction that these leave out. The error in a change was 1.2 eV, against 2.1 for predicting none. HSE06's thermodynamic levels in two silicate glasses failed against redox potentials in melts: under 80% of pairs were in order, and changes were worse than predicting none. A melt compensates each charge and these cells don't, and the errors follow the defect's charge, by about 1 eV for each unit.", "definitions": "A level is the Fermi level at which two relaxed charges are equal in energy, whatever barrier lies between them. A vertical level keeps the atoms of its first charge, and has no attraction between electron and hole. Each method's edges are its own highest filled and lowest empty levels of the same cell with nothing added. They can be tail states, and they and the film's own traps can lie on the miscoordinated atoms that a fast quench leaves. U is the level at which a charge gains an electron less that at which it loses one. It is given only at sites where every carrier is on or beside the defect, and the spin on the Al changes in both steps with no bond between anions made or broken, so its mean needn't be the difference of the mean levels. A carrier counts as spread if under about half of it lies in a sphere of 15 atoms' volume. So small a cell can't hold a shallow, hydrogen-like state. A state with no unpaired electron is spin-restricted. Each method has its own state of each charge, which is the lowest that it found, except that one with a spread carrier has to be 0.7 eV lower to count, and one with a carrier trapped elsewhere 0.5 eV. Charges that weren't tried can be lower, as the film itself can trap further carriers. A bond is any contact within 0.45 Å of the covalent radii's sum that no third atom bridges at over 80°. Formation energies have the Fermi level at the method's own valence edge, and exchange atoms with fcc Al and hcp Sc. They leave out what the glass itself gained, where undoing the defect shows a gain. If the Al held all the change, its formal valence would be the charge plus 3. An atom's spin or share is that in its Voronoi cell.", "charges_tried": ["+1", "0", "−1"], "site": "3 of 6", "place_angstrom": [5.12, 5.11, 7.04], "bonds_of_the_Sc_that_was_there_in_r2scan": "O at 2.02, O at 2.05, O at 2.06, O at 2.10, O at 2.23, O at 2.53 Å", "the_host_cells_atoms_by_number_of_bonds_in_r2scan": {"O": {"3": 7, "4": 50, "5": 6}, "Sc": {"5": 7, "6": 29, "7": 6}}, "structure_before_relaxing_made_from_the_r2scan_host": {"lattice_angstrom": [[10.972, 0.239, -0.041], [0.236, 10.695, 0.01], [-0.048, 0.009, 10.808]], "positions_angstrom": {"O1": [4.18, 3.76, 8.28], "O2": [5.96, 6.38, 5.42], "O3": [0.23, 6.99, 4.33], "O4": [0.62, 2.57, 6.99], "O5": [9.85, 4.39, 8.11], "O6": [0.27, 7.98, 7.55], "O7": [0.22, 4.17, 4.36], "O8": [7.71, 6.17, 3.17], "O9": [1.71, 3.65, 9.35], "O10": [9.76, 1.34, 1.84], "O11": [8.09, -0.69, 7.94], "O12": [7.61, 0.47, 4.57], "O13": [7.88, 9.4, 2.67], "O14": [1.5, 1.31, 2.19], "O15": [1.94, 10.64, 6.9], "O16": [4.22, 0.92, 4.02], "O17": [9.3, 4.05, 2.15], "O18": [-0.25, 9.26, 2.39], "O19": [7.07, 4.14, 0.46], "O20": [6.58, 1.28, 6.84], "O21": [6.93, 5.18, 7.94], "O22": [2.82, 6.62, 3.83], "O23": [0.93, 1.33, 10.35], "O24": [1.37, 5.54, 7.01], "O25": [4.03, 7.01, 0.28], "O26": [11.72, 9.63, -0.66], "O27": [4.0, 6.42, 8.24], "O28": [6.54, 8.11, 7.61], "O29": [1.69, 6.77, 1.56], "O30": [8.19, 8.28, 5.46], "O31": [10.54, 9.99, 5.22], "O32": [5.22, 7.27, 2.76], "O33": [5.82, 3.65, 5.78], "O34": [2.28, 9.43, 1.46], "O35": [6.67, 1.41, 1.3], "O36": [9.64, 6.09, 6.08], "O37": [5.17, 10.01, 1.73], "O38": [3.79, 4.3, 0.58], "O39": [10.69, 11.37, 8.3], "O40": [10.3, 1.82, 4.45], "O41": [3.21, 4.38, 5.56], "O42": [4.7, 4.45, 3.07], "O43": [3.5, 8.24, 6.4], "O44": [3.96, 1.74, 12.04], "O45": [5.71, 9.26, 9.97], "O46": [1.3, 6.37, 9.72], "O47": [8.92, 2.56, 9.82], "O48": [8.96, 7.36, 8.43], "O49": [3.56, 0.89, 9.41], "O50": [3.49, 1.9, 6.35], "O51": [9.5, 5.49, 10.38], "O52": [1.06, 3.85, 1.47], "O53": [8.34, 4.19, 4.85], "O54": [7.43, 7.45, 0.47], "O55": [6.28, 1.52, 9.4], "O56": [2.64, -1.31, 4.02], "O57": [9.92, 6.72, 1.88], "O58": [9.0, 9.52, 10.46], "O59": [2.86, 8.79, 9.02], "O60": [5.72, 9.3, 4.69], "O61": [5.0, 10.31, 7.2], "O62": [8.97, 2.26, 6.78], "O63": [6.28, 2.6, 3.51], "Sc64": [11.25, 5.75, 11.49], "Sc65": [3.24, 5.11, 9.64], "Sc66": [3.38, 10.79, 2.51], "Sc67": [10.87, 2.71, 8.92], "Sc68": [2.15, 8.03, 10.79], "Sc69": [1.43, 8.18, 3.07], "Sc70": [5.54, 8.17, 0.94], "Sc71": [7.47, 2.34, 5.36], "Sc72": [6.38, 11.13, 3.12], "Sc73": [3.35, -0.17, 5.74], "Sc74": [2.03, 10.66, 8.92], "Sc75": [9.13, 8.59, 1.39], "Sc76": [4.24, 7.82, 4.6], "Sc77": [8.17, 4.42, 9.31], "Sc78": [-0.04, 2.64, 2.84], "Sc79": [10.2, 9.48, 8.8], "Sc80": [10.64, 6.22, 8.31], "Sc81": [-0.76, 7.9, 5.8], "Sc82": [5.21, 0.51, -0.06], "Sc83": [6.48, 4.84, 4.14], "Sc84": [7.56, 8.52, 9.39], "Sc85": [4.33, 2.88, 4.68], "Sc86": [2.22, 7.37, 7.64], "Sc87": [1.61, 5.48, 4.97], "Sc88": [9.98, 3.91, 6.11], "Sc89": [9.64, 5.66, 3.78], "Sc90": [8.02, 1.26, 8.33], "Sc91": [7.74, 6.69, 6.81], "Sc92": [9.41, 0.14, 3.63], "Sc93": [11.11, 11.64, 6.27], "Sc94": [8.35, 2.48, 0.98], "Sc95": [6.69, -0.76, 6.32], "Sc96": [8.23, 5.66, 1.2], "Sc97": [5.38, 3.2, 1.54], "Sc98": [2.4, 3.46, 7.21], "Sc99": [3.68, 5.93, 2.04], "Sc100": [4.72, 8.59, 8.21], "Sc101": [2.25, 2.61, 11.27], "Sc102": [7.01, 8.0, 3.85], "Sc103": [4.85, 1.64, 7.94], "Sc104": [0.61, 10.67, 1.03], "Al105": [5.12, 5.11, 7.04]}}, "gap_in_hse06_ev": 5.31, "gap_in_r2scan_ev": 3.99, "levels": [{"charges": "+1/0", "above_valence_edge_in_hse06_ev": 0.87, "below_conduction_edge_in_hse06_ev": 4.44, "above_valence_edge_in_r2scan_ev": 0.13, "notes_on_hse06": ["Here a carrier lies mainly on the film's atoms beyond the defect's first neighbours at charge +1, in a trap that the film has anyway or that the defect made."]}, {"charges": "0/−1", "above_valence_edge_in_hse06_ev": 4.84, "below_conduction_edge_in_hse06_ev": 0.47, "above_valence_edge_in_r2scan_ev": 3.94, "notes_on_hse06": ["Here a carrier lies mainly on the film's atoms beyond the defect's first neighbours at charge −1, in a trap that the film has anyway or that the defect made."]}], "states_in_hse06": [{"charge": "+1", "unpaired_electrons": 1, "carriers": "some trapped elsewhere in the film", "lowest_of_the_charges_tried_at_fermi_levels": "below 0.87 eV", "formation_energy_in_r2scan_ev": 1.41, "correction_included_in_hse06_ev": -0.03, "bonds_of_the_added_Al": "O at 1.76, O at 1.78, O at 1.80, O at 1.83 Å", "atoms_with_most_spin": [{"atom": "O15", "spin": 0.82, "from_the_added_atom_angstrom": 5.9, "bonds": "Sc at 2.10, Sc at 2.23, Sc at 2.24 Å"}, {"atom": "O50", "spin": 0.15, "from_the_added_atom_angstrom": 3.7, "bonds": "Sc at 2.07, Sc at 2.08, Sc at 2.15, Sc at 2.20 Å"}], "other_minima": [{"uncorrected_energy_over_this_in_hse06_ev": 0.07, "unpaired_electrons": 1}, {"uncorrected_energy_over_this_in_hse06_ev": 0.31, "unpaired_electrons": 1}], "unpaired_electrons_tried_in_either_method": [1], "starts": {"HSE06": 4, "r²SCAN": 9}, "largest_force_ev_per_angstrom": 0.02, "relaxed_positions_of_atoms_that_moved_over_0.15_angstrom": {"O2": [6.11, 6.65, 5.3], "O7": [-0.02, 4.19, 4.33], "O15": [2.12, 10.79, 6.75], "O17": [9.11, 3.95, 2.17], "O20": [6.61, 1.46, 6.84], "O24": [1.56, 5.47, 6.9], "O27": [4.12, 6.28, 8.15], "O33": [5.23, 4.23, 5.88], "O35": [6.56, 1.55, 1.45], "O39": [10.94, 11.27, 8.21], "O40": [9.93, 1.88, 4.47], "O41": [2.59, 3.79, 5.03], "O42": [4.83, 4.45, 2.93], "O52": [0.87, 3.82, 1.45], "O53": [8.21, 4.29, 5.1], "O62": [9.09, 2.23, 6.92], "O63": [6.27, 2.6, 3.96], "Sc65": [3.11, 5.01, 9.58], "Sc71": [7.73, 2.24, 5.32], "Sc73": [3.6, -0.26, 5.6], "Sc83": [6.41, 4.85, 4.3], "Sc86": [2.34, 7.3, 7.57], "Sc87": [1.54, 5.4, 4.85], "Sc97": [5.28, 3.29, 1.37], "Sc98": [2.41, 3.41, 7.02], "Al105": [5.19, 4.96, 7.48]}}, {"charge": "0", "unpaired_electrons": 0, "lowest_of_the_charges_tried_at_fermi_levels": "above 0.87 eV and below 4.84 eV", "formation_energy_in_r2scan_ev": 1.54, "bonds_of_the_added_Al": "O at 1.75, O at 1.78, O at 1.80, O at 1.82 Å", "unpaired_electrons_tried_in_either_method": [0], "starts": {"HSE06": 3, "r²SCAN": 8}, "largest_force_ev_per_angstrom": 0.01, "relaxed_positions_of_atoms_that_moved_over_0.15_angstrom": {"O2": [6.12, 6.67, 5.3], "O7": [-0.02, 4.18, 4.32], "O17": [9.09, 3.94, 2.17], "O24": [1.55, 5.49, 6.91], "O27": [4.11, 6.29, 8.17], "O33": [5.24, 4.26, 5.9], "O35": [6.54, 1.56, 1.48], "O38": [3.63, 4.33, 0.57], "O40": [9.97, 1.86, 4.48], "O41": [2.59, 3.79, 5.04], "O42": [4.85, 4.48, 2.92], "O52": [0.86, 3.81, 1.44], "O53": [8.22, 4.28, 5.08], "O62": [9.06, 2.28, 6.93], "O63": [6.25, 2.59, 3.99], "Sc65": [3.1, 5.03, 9.59], "Sc71": [7.74, 2.23, 5.33], "Sc72": [6.29, 11.14, 3.25], "Sc78": [-0.2, 2.63, 2.86], "Sc83": [6.4, 4.86, 4.31], "Sc87": [1.54, 5.4, 4.86], "Sc97": [5.27, 3.29, 1.38], "Sc98": [2.42, 3.41, 7.04], "Al105": [5.18, 4.98, 7.5]}}, {"charge": "−1", "unpaired_electrons": 1, "carriers": "some trapped elsewhere in the film", "lowest_of_the_charges_tried_at_fermi_levels": "above 4.84 eV", "formation_energy_in_r2scan_ev": 5.49, "correction_included_in_hse06_ev": 0.2, "bonds_of_the_added_Al": "O at 1.75, O at 1.78, O at 1.80, O at 1.82 Å", "atoms_with_most_spin": [{"atom": "Sc86", "spin": 0.35, "from_the_added_atom_angstrom": 3.7, "bonds": "O at 2.02, O at 2.08, O at 2.13, O at 2.15, O at 2.16, O at 2.76 Å"}, {"atom": "Sc87", "spin": 0.23, "from_the_added_atom_angstrom": 4.4, "bonds": "O at 1.96, O at 2.02, O at 2.11, O at 2.12, O at 2.16 Å"}], "other_minima": [{"uncorrected_energy_over_this_in_hse06_ev": 0.12, "unpaired_electrons": 1}], "unpaired_electrons_tried_in_either_method": [1], "starts": {"HSE06": 2, "r²SCAN": 12}, "largest_force_ev_per_angstrom": 0.031, "relaxed_positions_of_atoms_that_moved_over_0.15_angstrom": {"O2": [6.13, 6.65, 5.3], "O7": [0.02, 4.19, 4.34], "O17": [9.1, 3.95, 2.18], "O20": [6.65, 1.45, 6.85], "O24": [1.47, 5.39, 7.04], "O27": [4.09, 6.3, 8.11], "O33": [5.29, 4.24, 5.89], "O35": [6.55, 1.58, 1.48], "O38": [3.64, 4.35, 0.52], "O39": [10.81, 11.29, 8.24], "O40": [9.99, 1.86, 4.48], "O41": [2.64, 3.88, 5.08], "O42": [4.89, 4.49, 2.88], "O43": [3.71, 8.42, 6.42], "O52": [0.87, 3.81, 1.43], "O53": [8.25, 4.27, 5.07], "O61": [5.14, 10.36, 7.21], "O62": [9.08, 2.27, 6.93], "O63": [6.26, 2.58, 4.0], "Sc65": [3.06, 5.04, 9.54], "Sc71": [7.75, 2.24, 5.33], "Sc72": [6.3, 11.15, 3.26], "Sc83": [6.43, 4.86, 4.3], "Sc86": [2.33, 7.31, 7.4], "Sc97": [5.27, 3.31, 1.33], "Sc98": [2.4, 3.41, 7.04], "Al105": [5.18, 4.99, 7.47]}}]}